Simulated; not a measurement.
{"reaction": "SbCl3(NMe3) → SbCl3 + NMe3", "what": "Loss of NMe3 from trichloro(trimethylamine)antimony as a neutral molecule, in the gas", "ligands": {"NMe3": "trimethylamine"}, "about": "Each species is calculated as one uncharged molecule in vacuum, in its lowest form found, whatever its form in a real solid, liquid or vapour. Molecules are chosen to fill series, and some have never been made.", "series": ["Loss of NMe3 from MCl3(NMe3) as a neutral molecule, in the gas", "Loss of L from SbCl3L as a neutral molecule, in the gas"], "method": {"program": "The DFT code, in Gaussian basis sets, with all electrons and scalar relativity (X2C).", "structures": "Shapes, conformers and spins were searched with the learned potential OrbMol-v2. The lowest few of each spin were then relaxed in PBE0-D3(BJ), which also gave the harmonic vibrations. That used x2c-TZVPPall on C and H, and the energies' basis on other atoms.", "energies": "Single points on those structures, each with a search for lower electronic states, in x2c-TZVPPall (quadruple zeta from K on) with added diffuse functions, and with no counterpoise correction. Open shells are unrestricted, and so is a singlet where that lowers it. Each species has the spin that is lowest in ωB97M-V, which is the main method. ωB97M(2) is a double hybrid.", "CCSD(T)": "On restricted Hartree–Fock orbitals, in x2c-TZVPPall, plus MP2's change on going to x2c-QZVPPall with added diffuse functions. Hf to Hg instead have cc-pwCVTZ-PP and cc-pwCVQZ-PP, with core potentials. The valence is correlated, with any shells just under it, and the rest is frozen. It isn't extrapolated to a complete basis.", "thermal_terms": "An ideal gas at 1 bar, of rigid rotors with PBE0-D3(BJ)'s unscaled harmonic vibrations. The entropy of modes under about 100 cm⁻¹ is damped by Grimme's formula. Only one conformer counts, so entropies and free energies of floppy molecules are rough. All the methods share these terms, and the spin–orbit shift.", "charges_and_bond_orders": "Intrinsic charges and spin populations come from the DFT code's own form of intrinsic atomic orbitals, and bond orders are Wiberg–Mayer indices in similar orbitals.", "spin_orbit_coupling": "Its shift is that of self-consistent two-component PBE0, in a triple-zeta basis with spin–orbit core potentials on heavy atoms. A light degenerate radical has its first-order lowering instead, and a free F, Cl or Br atom has its hydride's shift plus that lowering (an atom's from the DFT code's built-in PBE atom)."}, "check_against_measurements": "This reaction counts as unchecked, as the check had too few cases like it. On 25 measured binding enthalpies of neutral ligands (mostly CO on transition metals, and amines and ethers on group 13), ωB97M-V is off by a mean of 13 kJ/mol (12%), and misses the marks that were set beforehand.", "check_of_the_search": "Of 139 random reactions that were searched again, with 2.5 times the effort and other random starts, 0 of 263 species and 2 of 32 saddles came out over 4 kJ/mol lower. The largest fall in a barrier was 41 kJ/mol (13%). The reaction enthalpies moved by a mean of 0.1 kJ/mol (0.04%). That leaves out 1 whose repeat hadn't ended.", "products_less_reactants": {"enthalpy_at_298_K_kJ_per_mol": {"ωB97M-V": 59.3, "PBE0-D3(BJ)": 60.2, "r²SCAN-D4": 58.6, "ωB97M(2)": 60.8, "CCSD(T)": 61.8}, "agreement": "The 5 values agree on its sign. They span 3 kJ/mol, or 5% of ωB97M-V's.", "its_parts_kJ_per_mol": {"ωB97M-V electronic energy": 67.0, "spin–orbit shift": -0.2, "PBE0-D3(BJ) zero-point energy": -6.4, "heating to 298 K": -1.2}, "PBE0-D3(BJ)_entropy_at_298_K_J_per_mol_K": 156, "ωB97M-V_Gibbs_energy_at_1_bar_kJ_per_mol": {"298 K": 13, "500 K": -21, "700 K": -54}, "D3(BJ)_dispersion's_part_of_PBE0's_value_kJ_per_mol": 22.4}, "the_broken_bond_in_PBE0-D3(BJ)": {"ligand": "NMe3", "distances_Å": {"Sb–N": 2.649}, "bond_order": 0.21, "relaxed_force_constant_N_per_m": 36, "ligand's_intrinsic_charge_e": 0.14, "ligand's_Bader_charge_e": 0.09, "electronic_energy_to_part_the_unrelaxed_fragments_kJ_per_mol": 76, "their_relaxation_afterwards_kJ_per_mol": {"the rest": -6, "the ligand": -1}}, "ceilings_on_the_rate": {"method": "A rough ceiling, as no path was searched: the equilibrium constant, times the rate at which the two products would rejoin if every collision of hard spheres 5 Å across did so, and at most kT/h. A barrier to rejoining, a change of spin or the need to line up makes the real rate lower, perhaps by powers of ten. It's the forward rate alone, in the high-pressure limit, so a small molecule at a reactor's pressure can be far slower, and a surface far faster. The rates aren't checked against measurements, and an error of 10 kJ/mol changes one 8-fold at 300 °C. The methods share their entropies, whose error can be tenfold too, and isn't in the spread.", "200 °C": {"log10_of_the_rate_per_s": {"ωB97M-V": 11.6, "PBE0-D3(BJ)": 11.5, "r²SCAN-D4": 11.6, "ωB97M(2)": 11.4, "CCSD(T)": 11.3}, "spread_across_methods_in_powers_of_ten": 0.3, "in_ωB97M-V": {"set_by": "the products' parting", "ΔH_kJ_per_mol": 56, "log10_of_the_prefactor_of_exp(−ΔH/RT)_per_s": 17.8}}, "300 °C": {"log10_of_the_rate_per_s": {"ωB97M-V": 12.7, "PBE0-D3(BJ)": 12.6, "r²SCAN-D4": 12.8, "ωB97M(2)": 12.6, "CCSD(T)": 12.5}, "spread_across_methods_in_powers_of_ten": 0.3, "in_ωB97M-V": {"set_by": "the products' parting", "ΔH_kJ_per_mol": 55, "log10_of_the_prefactor_of_exp(−ΔH/RT)_per_s": 17.7}}, "400 °C": "In every method it's at the cap that kT/h sets, 10^13.1 per s, so the energies don't limit it."}, "species": [{"species": "SbCl3(NMe3)", "name": "trichloro(trimethylamine)antimony", "formula": "C3H9Cl3NSb", "spin": "singlet", "starts_relaxed": {"by the learned potential": 32, "by DFT, until clearly higher": 2}, "in_PBE0-D3(BJ)": {"bonds_to_the_centre": [{"ligand": "Cl", "count": 2, "distances_Å": {"Sb–Cl": 2.355}, "bond_order": 0.81, "relaxed_force_constant_N_per_m": 195, "ligand's_intrinsic_charge_e": -0.38}, {"ligand": "Cl", "count": 1, "distances_Å": {"Sb–Cl": 2.392}, "bond_order": 0.75, "relaxed_force_constant_N_per_m": 167, "ligand's_intrinsic_charge_e": -0.43}, {"ligand": "NMe3", "count": 1, "distances_Å": {"Sb–N": 2.649}, "bond_order": 0.21, "relaxed_force_constant_N_per_m": 36, "ligand's_intrinsic_charge_e": 0.14}], "angles_degrees": {"Cl–Sb–Cl": [93, 99], "Cl–Sb–N": [82, 173]}, "centre's_charge_e": {"intrinsic": 1.06, "Bader": 1.62}, "dipole_moment_D": 6.43, "highest_filled_level_eV": -7.34, "orbital_gap_eV": 5.8, "zero_point_energy_kJ_per_mol": 331.3, "entropy_at_298_K_J_per_mol_K": 469, "strongest_harmonic_infrared_bands_[cm⁻¹,km/mol]": [[320, 143], [345, 68], [851, 62], [1506, 75], [3006, 195]], "atoms_Å": "Sb 0.000 0.000 0.000; Cl 2.192 -0.777 -0.366; Cl -0.662 -0.451 -2.254; Cl -0.977 -1.985 0.807; C -0.340 0.503 3.256; N 0.859 0.178 2.500; C 1.774 1.307 2.474; C 1.509 -1.007 3.039; H -0.101 0.756 4.298; H -1.021 -0.347 3.245; H -0.842 1.361 2.803; H 2.091 1.590 3.486; H 1.284 2.170 2.016; H 2.654 1.051 1.886; H 0.816 -1.847 3.009; H 2.377 -1.253 2.430; H 1.831 -0.843 4.076"}}, {"species": "SbCl3", "name": "antimony trichloride", "formula": "Cl3Sb", "spin": "singlet", "starts_relaxed": {"by the learned potential": 16, "by DFT, until clearly higher": 3}, "in_PBE0-D3(BJ)": {"bonds_to_the_centre": [{"ligand": "Cl", "count": 3, "distances_Å": {"Sb–Cl": 2.334}, "bond_order": 0.87, "relaxed_force_constant_N_per_m": 217, "ligand's_intrinsic_charge_e": -0.36}], "angles_degrees": {"Cl–Sb–Cl": [97]}, "centre's_charge_e": {"intrinsic": 1.07, "Bader": 1.61}, "dipole_moment_D": 2.52, "highest_filled_level_eV": -8.58, "orbital_gap_eV": 6.59, "zero_point_energy_kJ_per_mol": 8.9, "entropy_at_298_K_J_per_mol_K": 338, "strongest_harmonic_infrared_bands_[cm⁻¹,km/mol]": [[120, 2], [149, 4], [361, 160], [384, 23]], "atoms_Å": "Sb 0.000 0.000 0.000; Cl -1.268 1.504 1.255; Cl 0.190 1.301 -1.928; Cl 2.081 0.519 0.920"}}, {"species": "NMe3", "name": "trimethylamine", "formula": "C3H9N", "smiles": "CN(C)C", "spin": "singlet"}], "run_times": ["search over shapes, conformers and spins, with the learned potential OrbMol-v2, 3 runs (4 to 17 atoms): 13 to 58 s each on 4 vCPUs (AMD EPYC, Intel Xeon).", "PBE0-D3(BJ) relaxations and vibrations, in the DFT code (17 atoms): 284 s on 8 vCPUs (AMD EPYC).", "single points in four functionals, with PBE0's charges and bond orders, in the DFT code (17 atoms): 159 s on 8 vCPUs (AMD EPYC).", "PBE0-D3(BJ) relaxations and vibrations, in the DFT code, 2 runs (4 to 13 atoms): 19 to 112 s each on 4 vCPUs (AMD EPYC).", "single points in four functionals, with PBE0's charges and bond orders, in the DFT code, 2 runs (4 to 13 atoms): 40 to 48 s each on 4 vCPUs (AMD EPYC).", "PBE0 single points without and with spin–orbit coupling, in the DFT code (17 atoms): 22 s on 8 vCPUs (AMD EPYC).", "CCSD(T) in a triple-zeta basis, and MP2 in a quadruple-zeta one, in the DFT code (17 atoms): 226 s on 32 vCPUs (AMD EPYC).", "PBE0 single points without and with spin–orbit coupling, in the DFT code, 2 runs (4 to 13 atoms): 5 s each on 4 vCPUs (AMD EPYC).", "CCSD(T) in a triple-zeta basis, and MP2 in a quadruple-zeta one, in the DFT code, 2 runs (4 to 13 atoms): 18 to 22 s each on 8 vCPUs (AMD EPYC).", "PBE0-D3(BJ) single points of the two unrelaxed fragments, in the DFT code (4 atoms): 10 s on 4 vCPUs (AMD EPYC)."]}